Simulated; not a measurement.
{"formula": "BaLaAuS3", "space_group": "Cmcm", "property": "Seebeck coefficient against doping and temperature", "of": {"carriers": "holes"}, "method": {"name": "Boltzmann equation at a constant relaxation time, on r²SCAN's bands with spin–orbit coupling and without rVV10", "program": "The DFT code and BoltzTraP2 26.3.1", "known_error": "In our only tests with gaps over 1 eV in r²SCAN, on three oxides and TiCoSb, whose gaps reach 2.2 eV, it fell short of all 14 measured coefficients, typically by a third. Our checks add no k-points between the lines that a note describes, so a value can occasionally be off by several times what they show, above all where many bands cross near an edge, as in a supercell."}, "notes": ["Each mass is that of one parabolic band with as many holes and the same conductivity or Seebeck coefficient.", "The values without an axis are for grains of all orientations side by side.", "While one sign of carrier conducts, the coefficient depends on how the relaxation time changes with energy, and not on its length. The second set of values has scattering in proportion to the density of states, which in doped crystals missed measurements by more, nearly always falling short, and sometimes had the wrong sign.", "Doping only moves the Fermi level in the static crystal's bands, which is crude at 10²¹ per cm³. Phonon drag and polarons are left out, and whether the crystal can be so doped or so heated isn't calculated.", "The remaining notes are on the crystal's structure and ground state.", "The gap in r²SCAN+rVV10 is typically 20 to 30% too narrow, by our tests."], "values": {"net_doping_per_cm3": [1e+18, 1e+19, 1e+20, 1e+21], "seebeck_coefficient_microvolt_per_K": {"300 K": [505, 310, 145, 72], "600 K": [648, 451, 266, 132], "900 K": [734, 536, 343, 175]}, "seebeck_coefficient_with_scattering_by_density_of_states_microvolt_per_K": {"300 K": [432, 237, 69, 0], "600 K": [542, 344, 156, 27], "900 K": [619, 421, 227, 68]}, "seebeck_coefficient_by_axis_microvolt_per_K": {"a": {"300 K": [491, 296, 130, 80], "600 K": [635, 438, 255, 131], "900 K": [726, 528, 335, 171]}, "b": {"300 K": [519, 325, 158, 78], "600 K": [663, 466, 279, 139], "900 K": [743, 545, 351, 178]}, "c": {"300 K": [529, 334, 167, null], "600 K": [660, 463, 274, 126], "900 K": [741, 543, 349, 179]}}, "conductivity_over_relaxation_time_1e18_per_ohm_m_s": {"300 K": [0.024, 0.24, 2.0, 12], "600 K": [0.016, 0.16, 1.5, 11], "900 K": [0.011, 0.11, 1.1, 9.0]}, "conductivity_over_relaxation_time_by_axis_1e18_per_ohm_m_s": {"a": {"300 K": [0.043, 0.41, 3.2, 17], "600 K": [0.025, 0.25, 2.2, 15], "900 K": [0.017, 0.17, 1.6, 13]}, "b": {"300 K": [0.014, 0.14, 1.2, 8.3], "600 K": [0.01, 0.1, 0.97, 7.6], "900 K": [0.0078, 0.078, 0.76, 6.5]}, "c": {"300 K": [0.016, 0.16, 1.5, null], "600 K": [0.012, 0.12, 1.2, 8.7], "900 K": [0.0093, 0.092, 0.9, 7.5]}}, "undoped_seebeck_coefficient_microvolt_per_K": {"900 K": -490}, "undoped_seebeck_coefficient_with_scattering_by_density_of_states_microvolt_per_K": {"900 K": -630}, "undoped_seebeck_coefficient_by_axis_microvolt_per_K": {"a": {"900 K": -579}, "b": {"900 K": -450}, "c": {"900 K": -315}}, "undoped_conductivity_over_relaxation_time_1e18_per_ohm_m_s": {"900 K": 1.9e-05}, "undoped_conductivity_over_relaxation_time_by_axis_1e18_per_ohm_m_s": {"a": {"900 K": 3.2e-05}, "b": {"900 K": 1.3e-05}, "c": {"900 K": 1.3e-05}}, "undoped_carriers_of_each_sign_per_cm3": {"900 K": 530000000000000.0}, "fermi_level_below_the_valence_band_top_eV": {"300 K": [-0.09, -0.03, 0.05, 0.18], "600 K": [-0.25, -0.13, -0.01, 0.15], "900 K": [-0.46, -0.28, -0.1, 0.11]}, "conductivity_mass_in_electron_masses": {"300 K": [1.2, 1.2, 1.4, 2.4], "600 K": [1.8, 1.8, 1.9, 2.7], "900 K": [2.5, 2.5, 2.6, 3.1]}, "seebeck_mass_in_electron_masses": {"300 K": [1.1, 1.1, 1.3, 2.5], "600 K": [1.7, 1.7, 1.8, 2.5], "900 K": [2.1, 2.2, 2.2, 2.6]}, "highest_power_factor_over_relaxation_time_1e10_W_per_m_K2_s": {"300 K": 6.2, "600 K": 18, "900 K": 27}, "doping_at_that_power_factor_per_cm3": {"300 K": 1e+21, "600 K": 1e+21, "900 K": 1e+21}, "seebeck_coefficient_at_that_power_factor_microvolt_per_K": {"300 K": 72, "600 K": 132, "900 K": 175}, "with_a_coefficient_of_at_least_100_microvolt_per_K": {"highest_power_factor_over_relaxation_time_1e10_W_per_m_K2_s": {"300 K": 4.8}, "doping_at_that_power_factor_per_cm3": {"300 K": 3e+20}, "seebeck_coefficient_at_that_power_factor_microvolt_per_K": {"300 K": 100}}, "gap_of_these_bands_eV": 2.04}, "structure": {"cell": {"a": 4.206, "b": 13.653, "c": 10.687}, "sites": [["Ba", "4c", 0, 0.2531, 0.25], ["La", "4a", 0, 0, 0], ["Au", "4c", 0, 0.5342, 0.25], ["S", "4c", 0, 0.9215, 0.25], ["S", "8f", 0, 0.3591, 0.5608]], "relaxed_in": "r²SCAN+rVV10", "starting_structure": "a calculated one, made by putting other elements into a structure from the Materials Project or the Crystallography Open Database and relaxing it with the learned potential PET-OMat"}, "ground_state": {"method": "r²SCAN+rVV10", "program": "dft", "energy_above_hull_meV_per_atom": 27, "magnetic_order": "none"}, "notes_on_the_results": {"notes": ["The bands have a gap of 2.04 eV, against a gap of 2.07 eV without spin–orbit coupling. r²SCAN puts empty f bands too low and filled ones too high, so these results would be unreliable if the narrow f bands of La lay near a band edge, which this calculation doesn't tell.", "Within 0.3 eV of their top, the valence bands have maxima at Γ (one valley), at Γ (one valley, 0.13 eV lower), at Γ (one valley, 0.18 eV lower) and at the zone-boundary point k = (0.5, 0.5, 0) (one valley, 0.29 eV lower). Here k is in the reciprocal axes of the conventional cell. Valleys with a barrier of under 15 meV between them count as one. Where two bands cross, the interpolation can make the crossing look like a valley.", "The sums count the calculated bands' states within 1.2 eV of the band edges, with BoltzTraP2's limit on the Fermi function's argument (fd._FD_XMAX) set to 60. For the second set, our script finds the mean squared velocity at each energy in bins of 0.005 meV, on up to eight randomly shifted k-meshes.", "BoltzTraP2 interpolated the bands from 277 k-points that symmetry leaves distinct, and misses further points near the edges by about 1 meV. The crystal's lattice planes lie up to 10.7 Å apart, so each k-point near a band edge was put on a line of 12 across the zone, at right angles to those planes. As a check, the sums were repeated with lines of half as many, and with a Fourier series that is smoother from one line to the next, each time with other random shifts. That changes the given tables of Seebeck coefficients and conductivities by 5% or less, with a coefficient's size taken as at least 86 μV/K and at most 500. Any that it changes by over 5%, or doesn't give, is null, as is an axis's coefficient wherever its conductivity is. So is any mass or power factor that rests on one, or itself changes by over 10%, or whose best doping isn't settled.", "The undoped values hang on the gap, and the coefficient above all on the assumption that electrons and holes have the same relaxation time. At 900 K they hold only for a perfect crystal, since a real one's defects can outnumber so few carriers. At 300 and 600 K so few carriers cross the gap that they aren't given.", "The highest power factor is sought among the dopings of 10¹⁷ to 10²¹ per cm³ that give the coefficient the carriers' own sign, and leave the Fermi level within 0.5 eV of the gap. At 300, 600 and 900 K it is still rising at one of those limits. At 300 K its coefficient is under 100 μV/K in size, so the carriers' own conduction of heat would leave a poor thermoelectric."]}, "run_times": {"this_property": ["r²SCAN single point, 2 runs (12 atoms): 6 s (48 k-points) and 18 s (144 k-points) on 4 vCPUs.", "r²SCAN single point with band energies, 2 runs (12 atoms, 48 k-points): 8 s (bands at 8 k-points) and 19 s (bands at 52 k-points) on 4 vCPUs.", "r²SCAN+SOC single point with band energies, 3 runs (12 atoms, 48 k-points): from 28 s (bands at 15 k-points) to 52 s (bands at 85 k-points) on 16 vCPUs (Intel Xeon), summing to 2.2 min.", "r²SCAN+SOC single point with band energies (12 atoms, 48 k-points, bands at 181 k-points): 92 s on 16 vCPUs (Intel Xeon).", "BoltzTraP2, band interpolation and Boltzmann transport, 3 runs (12 atoms, 14 bands): from 14 s (277 irreducible k-points) to 18 s (164 irreducible k-points) on 4 vCPUs (AMD EPYC), summing to 47 s.", "BoltzTraP2, band interpolation and search for valleys (12 atoms, 14 bands, 102 irreducible k-points): 3 s on 4 vCPUs (AMD EPYC).", "Together these used 66 vCPU-minutes."]}}